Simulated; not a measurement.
{"formula": "Y2Cu2O2TeSe", "space_group": "P4mm", "property": "infrared spectrum", "method": {"name": "r²SCAN, from the harmonic vibrations at Γ and the Born charges", "program": "dft", "known_error": "In our tests of r²SCAN on 200 measured infrared and Raman lines of 41 crystals, half of the frequencies were within 1.6% and nine in ten within 7%, soft ones worst, but no intensity was compared with a measurement."}, "notes": ["By symmetry, the optical modes are 2B1, seen in Raman spectra alone; and 5A1 + 7E, seen in both Raman and infrared spectra.", "Only a few kinds of bond are examined in naming a mode's motion, so it may also stretch others.", "The lines are at their harmonic, transverse frequencies. Stability away from Γ wasn't calculated. Intensities are areas, averaged over directions and for a mole of the formula as it's written. A relative one has the largest as 100, and is null where symmetry forbids the line. Brackets give the direction of the field that is absorbed. Only the main shares of the kinetic energy are given.", "The values leave out spin–orbit coupling.", "The remaining notes are on the crystal's structure and ground state.", "r²SCAN puts Cu's and Ag's filled d levels too high, so such a compound's gap is typically 0.6 to 1.1 eV too narrow, and can close.", "With spin–orbit coupling a gap in r²SCAN is usually too narrow, so it needn't be nearer the real one than the gap without."], "structure": {"cell": {"a": 3.929, "c": 9.057}, "sites": [["Y", "1a", 0, 0, 0], ["Y", "1b", 0.5, 0.5, 0.241], ["Cu", "2c", 0.5, 0, 0.6492], ["O", "2c", 0.5, 0, 0.1207], ["Te", "1a", 0, 0, 0.4505], ["Se", "1b", 0.5, 0.5, 0.8176]], "relaxed_in": "r²SCAN", "starting_structure": "a calculated one from the Open Quantum Materials Database"}, "values": {"infrared_active_lines": 12, "strongest_line_cm-1": 361, "its_intensity_km_per_mol": 2867, "total_intensity_km_per_mol": 5437, "highest_polar_longitudinal_frequency_cm-1": 563, "lines": [{"frequency_cm-1": 58, "symmetry": "E (⊥ c)", "relative_intensity": 1, "raman_active": true, "kinetic_energy": "Y 45%, Cu 39%"}, {"frequency_cm-1": 61, "symmetry": "E (⊥ c)", "relative_intensity": 0, "raman_active": true, "kinetic_energy": "Cu 55%, Se 27%"}, {"frequency_cm-1": 100, "symmetry": "A1 (∥ c)", "relative_intensity": 2, "raman_active": true, "kinetic_energy": "Y 54%, Cu 26%"}, {"frequency_cm-1": 103, "symmetry": "B1", "relative_intensity": null, "raman_active": true, "kinetic_energy": "Cu 100%"}, {"frequency_cm-1": 105, "symmetry": "E (⊥ c)", "relative_intensity": 11, "raman_active": true, "kinetic_energy": "Te 43%, Cu 40%"}, {"frequency_cm-1": 146, "symmetry": "E (⊥ c)", "relative_intensity": 3, "raman_active": true, "kinetic_energy": "Se 47%, Cu 43%"}, {"frequency_cm-1": 149, "symmetry": "A1 (∥ c)", "relative_intensity": 3, "raman_active": true, "kinetic_energy": "Te 58%, Cu 39%"}, {"frequency_cm-1": 161, "symmetry": "E (⊥ c)", "relative_intensity": 0, "raman_active": true, "kinetic_energy": "Y 97%"}, {"frequency_cm-1": 170, "symmetry": "A1 (∥ c)", "relative_intensity": 4, "raman_active": true, "kinetic_energy": "Se 79%"}, {"frequency_cm-1": 235, "symmetry": "A1 (∥ c)", "relative_intensity": 0, "raman_active": true, "kinetic_energy": "Y 98%"}, {"frequency_cm-1": 350, "symmetry": "B1", "relative_intensity": null, "raman_active": true, "kinetic_energy": "O 100%", "motion": "stretches Y–O"}, {"frequency_cm-1": 361, "symmetry": "E (⊥ c)", "relative_intensity": 100, "raman_active": true, "kinetic_energy": "O 87%", "motion": "stretches Y–O"}, {"frequency_cm-1": 463, "symmetry": "A1 (∥ c)", "relative_intensity": 64, "raman_active": true, "kinetic_energy": "O 88%", "motion": "stretches Y–O"}, {"frequency_cm-1": 509, "symmetry": "E (⊥ c)", "relative_intensity": 0, "raman_active": true, "kinetic_energy": "O 99%", "motion": "stretches Y–O"}]}, "ground_state": {"method": "r²SCAN", "program": "dft", "energy_above_hull_meV_per_atom": 67, "magnetic_order": "none"}, "notes_on_the_results": {"notes": ["The Born charges, as means over directions and each element's atoms, are 4.51 for Y, 0.83 for Cu, −3.19 for O, −2.04 for Te and −2.26 for Se."]}, "run_times": {"this_property": ["r²SCAN DFPT Γ-point phonons, permittivity and Born charges with their ground state (8 atoms, 100 k-points, further k-points of its own for the field's response): 30 s on 16 vCPUs (AMD EPYC)."]}}